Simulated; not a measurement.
{"formula": "SrLa3Fe4O12", "space_group": "Pm", "property": "band gap", "method": {"name": "HSE06, without phonons or spin–orbit coupling", "program": "dft", "known_error": "In our tests HSE06 left no gap in two magnets that are measured to have one of about 1 eV or more."}, "notes": ["The calculation keeps the crystal's symmetry, so it could miss a gap that needs orbitals or charges to order, or atoms to pair.", "The remaining notes are on the crystal's structure and ground state.", "r²SCAN+U can choose the wrong magnetic order, or give one to a crystal that really has none."], "caution": "The crystal's structure or ground state is in some doubt; see the notes after the results.", "structure": {"cell": {"a": 5.54, "b": 7.851, "c": 5.522, "beta": 90.61}, "sites": [["Sr", "1a", -0.0003, 0, -0.0036], ["La", "1a", 0.4881, 0, 0.5014], ["La", "1b", 0.4932, 0.5, 0.4573], ["La", "1b", 0.987, 0.5, 0.9556], ["Fe", "2c", 0.4922, 0.2476, 0.9789], ["Fe", "2c", 0.9935, 0.248, 0.4768], ["O", "1a", 0.5502, 0, 0.9585], ["O", "1a", 0.9228, 0, 0.4787], ["O", "1b", 0.058, 0.5, 0.4777], ["O", "1b", 0.4232, 0.5, 0.9953], ["O", "2c", 0.2232, 0.2242, 0.7488], ["O", "2c", 0.2744, 0.2158, 0.26], ["O", "2c", 0.7206, 0.2925, 0.7051], ["O", "2c", 0.7661, 0.2863, 0.2047]], "relaxed_in": "r²SCAN+U (U = 2.5 eV on Fe)", "starting_structure": "a guess, made by putting other elements into another crystal's structure, and relaxing or resizing it with learned potentials"}, "values": {"band_gap_eV": 0.0, "sizes_of_the_largest_moments_within_atomic_spheres_μB": {"Fe": 3.86}}, "ground_state": {"method": "r²SCAN+U", "program": "dft", "energy_above_hull_meV_per_atom": 11, "band_gap_eV": 0.0, "magnetic_order": "antiferromagnetic"}, "notes_on_the_results": {"notes": ["The remaining notes are on the crystal's structure and ground state.", "The ground state's Fermi level lies about 0.4 eV below a gap of about 1.5 eV, with 2 holes between them for every 40 atoms. A functional without exact exchange, or a high symmetry, can spread out a carrier that the real crystal traps.", "The crystal comes out as a metal with its U, which suits insulators: a U favours moments, and an order of charges or orbitals that would open a gap can be missed."]}, "run_times": {"this_property": ["HSE06 single point with band energies, 2 runs (40 atoms, 36 k-points, bands at 8 k-points, spin-polarised): 1.7 min each on 32 vCPUs (AMD EPYC).", "PBEsol+U single point, 2 runs (40 atoms, 8 k-points, spin-polarised): 16 to 19 s each on 4 vCPUs (AMD EPYC).", "PBEsol+U search for the lowest filling of the orbitals (40 atoms, 8 k-points, spin-polarised, light settings): 2.1 min on 16 vCPUs (AMD EPYC).", "Together these used 2.4 vCPU-hours."]}}